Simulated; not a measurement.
{"material": "amorphous In₅₈Ga₁₉Sn₁₆Ge₇ oxide", "family": "amorphous oxide semiconductors", "design": {"base": "In", "second": "Ge", "second_percent": 7, "third": "Ga", "third_percent": 19, "fourth": "Sn", "fourth_percent": 16}, "nominal_atomic_percent": {"Ga": 7.27, "Ge": 2.68, "In": 22.18, "O": 61.76, "Sn": 6.12}, "method": "One cell of this glass, which learned potentials quenched from the melt and DFT then relaxed. One cell's values scatter about the glass's. Springs kept the hot anions from pairing. So fast a quench leaves more disorder than a real glass has, and the composition may really crystallise or unmix. VASP then calculated the cells in r²SCAN+rVV10 at one k-point, without spin. A cell counts as relaxed if no force is over 0.15 eV/Å. A learned potential proposes how the ions follow a strain or a field, and directions in which it slides are pinned. That can leave one cell's modulus a fifth too high. The moduli are Voigt's averages, an upper bound. Neighbours are counted within 1.32 times the cation's usual distance to its three nearest anions, and their means are over the cations. The mean bond length averages each kind of bond's median. The formation energy is from the elements' crystals and molecules, whose runs had their own cutoff and k-meshes, with no correction. The electrons' responses are plain r²SCAN's. ε∞ is from our DFT code, by perturbation theory on a 3×3×3 mesh, with the cells as VASP had relaxed them. The ions' part of κ is VASP's, with Born charges from a finite field at one k-point. The spectrum is VASP's, of independent electrons on a 3×3×3 mesh, with the empty bands raised by HSE06's shift. Tauc's line is fitted where α is 30,000 to 200,000 per cm, and no gap is given where it ends well below the cells' lowest transitions. The index is at 633 nm, from our DFT code's ε∞, with that spectrum's dispersion.", "check_against_measurements": {"summary": "Against measurements on dense films and bulk glasses of oxides and oxynitrides, this method's mean error, and its root-mean-square error in a change, were: density 1% low and 5% (45 cases); Young's modulus 18% low and 21% (29 cases); index 1% high and 3% (34 cases); dielectric constant κ 3% low and 37% (76 cases); Tauc gap 13% low and 23% (31 cases, and 1 with no value). Over amorphous materials of all sorts, they were 1% high and 2% for 50 bond lengths, and 1% high and 13% for 53 coordination numbers. No formation energy or thermal conductivity was compared. Those cases had ε∞ from VASP's finite field at one k-point, so the index and κ with our DFT code's ε∞ haven't been compared with measurements.", "properties": {"density": {"bar": "met", "least_change_taken_as_resolved": "12%"}, "Young's modulus": {"bar": "missed, with an error in a change of 21% (23% among films), against a bar of 11% and 64% for predicting no change", "least_change_taken_as_resolved": "26%"}, "refractive index": {"bar": "missed, with an error in a change of 4.1% among films, against a bar of 3.5% and 19% for predicting no change", "least_change_taken_as_resolved": "7%"}, "dielectric constant κ": {"bar": "missed, with an error in a change of 37% (45% among films), against a bar of 15% and 90% for predicting no change", "least_change_taken_as_resolved": "57%"}, "mean bond length": {"bar": "missed, with an error in a change of 2.7% among films, against a bar of 2% and 22% for predicting no change", "least_change_taken_as_resolved": "4%"}, "mean coordination number": {"bar": "missed, with an error in a change of 13% (15% among films), against a bar of 10% and 69% for predicting no change", "least_change_taken_as_resolved": "17%"}}}, "atoms_in_the_cell": {"Ga": 7, "Ge": 3, "In": 23, "O": 63, "Sn": 6}, "density_g_per_cm3": 6.425, "youngs_modulus_gpa": 101.31, "mean_coordination": 5.538, "mean_bond_length_angstrom": 2.085, "formation_energy_ev_per_atom": -1.812, "static_dielectric_constant": 14.72, "refractive_index": 2.104, "bulk_modulus_gpa": 108.828, "shear_modulus_gpa": 37.666, "electronic_dielectric_constant": 4.213, "hse06_gap_between_levels_at_gamma_ev": 2.596, "failures": [], "structure_from_the_learned_potential": {"cubic_cell_side_angstrom": 10.969, "positions_angstrom": {"Ga": [[7.246, 2.124, 9.256], [6.783, 4.4, 1.544], [6.223, 8.278, 7.161], [4.883, 7.35, 0.394], [3.022, 1.925, 9.016], [5.358, 3.601, 6.712], [1.921, 9.155, 0.259]], "Ge": [[4.842, 1.872, 0.693], [7.993, 9.371, 4.686], [10.782, 4.893, 5.511]], "In": [[5.722, 9.269, 2.342], [5.271, 4.659, 9.747], [5.661, 6.269, 4.385], [3.494, 9.065, 5.435], [10.898, 6.838, 0.417], [6.303, 0.659, 6.743], [10.745, 6.66, 7.88], [3.787, 6.829, 8.21], [0.207, 8.804, 4.96], [4.346, 10.096, 9.281], [2.105, 4.28, 7.471], [2.631, 6.795, 2.791], [9.259, 4.366, 10.102], [8.672, 6.885, 2.815], [9.033, 9.952, 7.729], [10.218, 3.771, 2.37], [2.369, 1.019, 6.044], [1.524, 1.06, 2.253], [7.601, 3.443, 4.538], [7.789, 1.381, 1.714], [9.882, 2.199, 7.467], [8.351, 9.645, 0.431], [7.554, 7.211, 10.009]], "O": [[1.25, 2.366, 9.492], [10.572, 6.595, 5.77], [2.645, 0.177, 8.401], [3.839, 5.259, 3.939], [4.178, 1.062, 10.223], [7.834, 8.661, 6.383], [1.308, 10.897, 0.468], [1.783, 6.194, 7.955], [6.698, 2.884, 2.762], [10.678, 4.293, 7.234], [0.325, 2.505, 0.925], [6.286, 8.64, 0.352], [9.366, 0.445, 0.484], [6.773, 10.743, 4.803], [4.354, 4.879, 7.624], [3.936, 6.287, 10.233], [0.809, 2.741, 3.445], [4.183, 9.947, 3.56], [1.551, 4.527, 5.3], [2.04, 7.879, 4.454], [0.416, 1.698, 6.122], [0.568, 10.874, 3.686], [9.415, 10.423, 5.485], [1.41, 7.876, 1.461], [3.731, 9.043, 10.948], [8.768, 2.157, 5.715], [3.056, 2.333, 1.358], [3.136, 2.559, 7.2], [8.368, 9.04, 9.424], [6.014, 7.112, 8.545], [10.753, 0.08, 8.585], [5.281, 3.595, 0.651], [5.248, 0.774, 2.031], [3.209, 8.745, 7.85], [5.74, 2.295, 8.03], [7.591, 10.294, 2.269], [9.56, 4.423, 4.38], [10.706, 8.663, 7.268], [5.878, 9.934, 7.949], [9.245, 1.963, 3.065], [6.421, 5.895, 0.275], [7.277, 4.007, 9.29], [8.027, 0.869, 7.985], [1.627, 10.009, 6.098], [8.971, 7.675, 0.838], [9.454, 2.421, 9.471], [6.905, 8.101, 3.804], [8.537, 3.878, 1.015], [3.164, 1.861, 4.118], [6.448, 4.764, 5.721], [4.949, 7.609, 5.943], [9.407, 8.513, 3.882], [10.393, 5.849, 2.246], [5.763, 2.247, 5.324], [6.655, 1.426, 10.884], [0.398, 4.977, 10.52], [9.385, 6.314, 9.389], [4.27, 0.085, 5.912], [7.146, 5.48, 3.065], [4.586, 7.357, 2.241], [0.913, 8.516, 9.797], [3.279, 3.719, 9.723], [2.088, 4.844, 1.942]], "Sn": [[1.306, 9.637, 8.126], [4.952, 0.819, 4.061], [1.86, 3.715, 0.193], [10.878, 1.112, 10.378], [10.201, 1.138, 4.58], [2.555, 3.756, 3.631]]}}, "structure_relaxed_by_dft": {"cubic_cell_side_angstrom": 10.941, "positions_angstrom": {"Ga": [[7.236, 2.122, 9.24], [6.758, 4.385, 1.541], [6.216, 8.24, 7.129], [4.866, 7.323, 0.393], [3.031, 1.913, 8.981], [5.343, 3.607, 6.69], [1.912, 9.135, 0.269]], "Ge": [[4.841, 1.855, 0.689], [7.968, 9.365, 4.625], [10.744, 4.885, 5.499]], "In": [[5.685, 9.263, 2.326], [5.26, 4.654, 9.707], [5.655, 6.268, 4.368], [3.481, 9.035, 5.424], [10.87, 6.838, 0.385], [6.272, 0.662, 6.738], [10.705, 6.658, 7.857], [3.767, 6.805, 8.167], [0.205, 8.789, 4.928], [4.345, 10.05, 9.263], [2.06, 4.25, 7.502], [2.619, 6.77, 2.791], [9.246, 4.354, 10.076], [8.668, 6.847, 2.813], [8.998, 9.922, 7.695], [10.213, 3.768, 2.358], [2.369, 1.012, 6.024], [1.553, 1.053, 2.257], [7.575, 3.446, 4.528], [7.788, 1.377, 1.718], [9.865, 2.183, 7.459], [8.322, 9.614, 0.448], [7.538, 7.19, 9.983]], "O": [[1.236, 2.369, 9.435], [10.512, 6.588, 5.749], [2.637, 0.166, 8.382], [3.849, 5.233, 3.942], [4.185, 1.042, 10.187], [7.816, 8.641, 6.335], [1.309, 10.879, 0.464], [1.761, 6.181, 7.946], [6.656, 2.853, 2.759], [10.64, 4.282, 7.228], [0.337, 2.499, 0.921], [6.261, 8.647, 0.336], [9.342, 0.434, 0.483], [6.744, 10.738, 4.793], [4.326, 4.871, 7.599], [3.902, 6.267, 10.201], [0.813, 2.727, 3.455], [4.144, 9.916, 3.559], [1.549, 4.525, 5.302], [2.028, 7.836, 4.453], [0.424, 1.693, 6.111], [0.564, 10.835, 3.662], [9.381, 10.413, 5.446], [1.404, 7.851, 1.467], [3.722, 9.015, 10.936], [8.754, 2.178, 5.71], [3.061, 2.309, 1.336], [3.131, 2.561, 7.164], [8.362, 9.017, 9.405], [6.006, 7.073, 8.523], [10.722, 0.085, 8.559], [5.261, 3.59, 0.636], [5.219, 0.73, 2.022], [3.19, 8.719, 7.838], [5.706, 2.3, 8.031], [7.591, 10.26, 2.312], [9.528, 4.426, 4.352], [10.67, 8.648, 7.237], [5.871, 9.896, 7.928], [9.233, 1.969, 3.054], [6.399, 5.892, 0.282], [7.268, 4.015, 9.258], [8.0, 0.863, 7.963], [1.618, 9.981, 6.072], [8.939, 7.646, 0.84], [9.414, 2.405, 9.461], [6.865, 8.088, 3.787], [8.515, 3.858, 1.016], [3.163, 1.853, 4.095], [6.452, 4.782, 5.722], [4.921, 7.572, 5.934], [9.392, 8.484, 3.851], [10.397, 5.838, 2.22], [5.739, 2.264, 5.314], [6.644, 1.419, 10.871], [0.41, 4.964, 10.485], [9.37, 6.303, 9.376], [4.266, 0.083, 5.911], [7.133, 5.455, 3.064], [4.571, 7.337, 2.246], [0.887, 8.487, 9.781], [3.272, 3.712, 9.686], [2.096, 4.815, 1.948]], "Sn": [[1.295, 9.613, 8.101], [4.952, 0.815, 4.053], [1.869, 3.708, 0.193], [10.851, 1.109, 10.353], [10.184, 1.148, 4.566], [2.55, 3.751, 3.652]]}}, "run_times": ["r²SCAN response to a field in our DFT code, 4 runs (97 to 102 atoms): 28 to 37 s each on one H100."]}